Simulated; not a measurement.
{"material": "amorphous SiO₂/largely crystalline HfO₂ with an oxide layer of 50% Ba and 50% Y, at 3.6×10¹⁴ cations/cm²", "family": "thinner and thicker dipole layers between amorphous silica and largely crystalline hafnia", "design": {"dopant": "Y", "codopant": "Ba", "share": 50, "cations": 4}, "added_cations_1e14_per_cm2": {"Ba": 1.81, "Y": 1.81}, "method": "Learned potentials made this structure. NEP89 quenched the two films, and PET-MAD relaxed them, and then, with every mass set to 25 u, melted the middle of the stack at 5000 K, held it at 3200 K for 4.5 ps, cooled it to 1400 K in 9 ps and then to 100 K, and relaxed it. r²SCAN at 500 eV (PAW, Γ point, dipole correction) then relaxed it for up to 12 steps, towards 0.12 eV/Å. Atoms tagged 0 stayed where the potentials put them, and those tagged 2 moved as one body. The undoped stacks' and crystalline oxides' values were calculated beforehand in the DFT code, with the same PAW files. A threshold shift is the vacuum step of a blank, which is the same stack with a layer of HfO₂, less this stack's. The blank's layer has as many cations as this one. What HSE06 adds to the blank is taken from a blank with eight. No cell was tested for whether bonds still join the silica to the hafnia.", "check_against_measurements": "At this dose the method failed its check. With La, Al and Y, mean shifts from the blank were 0.165 V off, where predicting no shift gives 0.166, though the three came out in the measured order. From the stack with no layer, which wasn't the check's zero, they were 0.05 V off. The measured values were interpolated or scaled from other doses, and the other elements and quantities are unchecked at this one. No measured shift was compared for Ba. Measured with Y alone, in other stacks: −0.14 V for 0.1 nm of its oxide, and −0.22 V for 0.7 nm (Zheng et al., IEEE Transactions on Electron Devices, 2022).", "limits": "There is no silicon channel, gate metal or fixed charge, and the layer was put at the interface by hand. The potentials have no explicit long-range electrostatics. PET-MAD's energies favour large dipoles more than r²SCAN's do, so it probably exaggerates differences between layers. The slab's free faces can set its gap. The melt's height is fixed by an assumed volume for each oxide, which the added thickness mostly repeats.", "note": "This is one small glass. Its step scatters from glass to glass by 0.6 to 1.2 V, depending on the layer, so only the mean of many is a prediction. A state's shares are as the DFT code divides it among the atoms, and another division would give other shares.", "zero_of_the_shifts": "The blank only adds HfO₂ to HfO₂, which should shift nothing, yet its vacuum step lies 0.21 ± 0.05 V from that of the stack with no layer, for an unknown cause. So the zero of these shifts is unsure by about that much, and those from the blank were mostly more negative than the measured ones.", "threshold_shift_of_all_cells_V": {"mean": -0.535, "standard_error": 0.074, "cells": 128, "mean_from_the_stack_with_no_layer": -0.322}, "r2SCAN": {"vacuum_step_hafnia_less_silica_eV": -1.546, "slab_gap_eV": 4.238, "highest_filled_state_shares": {"O": 0.94, "Si": 0.05, "Hf": 0.0, "Y": 0.0, "Ba": 0.01}, "lowest_empty_state_shares": {"O": 0.4, "Si": 0.0, "Hf": 0.6, "Y": 0.0, "Ba": 0.0}, "threshold_shift_V": -0.067, "largest_force_left_eV_per_angstrom": 0.364, "dopants": {"Ba": {"effective_coordination_number": 5.7, "oxygen_bond_angstrom": 2.744, "share_of_its_oxygens_on_Si": 0.67, "share_of_its_oxygens_on_Hf": 0.6}, "Y": {"effective_coordination_number": 4.67, "oxygen_bond_angstrom": 2.213, "share_of_its_oxygens_on_Si": 0.2, "share_of_its_oxygens_on_Hf": 0.8}}, "Si_O_Si_bridges": 42, "oxygens_on_one_Si": 12, "O_O_bonds": 0}, "structure_from_the_learned_potentials": {"cell_angstrom": [10.5, 10.5, 28.0], "elements": "O O O O O O Si O O O O Si O Si O O O O O O Si Si O O O Si O O Si Si O O Si O O O Si Si O O O Si O Si O Si O O O O O Si Si Si O O Si Si O Si O Si O Si O O O Si O O O Si O Hf Hf O O Hf O Hf Hf O O Hf O O Hf O O O O O Hf Hf Hf O O O O O O Hf O Hf O O O Hf O Hf O Hf Hf Hf O O Hf O O O O O O Hf O O O O O O O O Hf O O O Hf Hf O O Hf Hf O O Y O O O O Y Ba O Ba", "tags": "011100101001001010101011100101000010110010110100011001110010010011011101122211221122222221111111222122221222111221111121211112221121122121222111111111111", "positions_angstrom": [[5.513, 0.102, 5.486], [9.456, 0.88, 9.813], [0.802, 3.343, 13.668], [6.76, 6.396, 9.719], [1.048, 9.253, 6.25], [4.401, 6.578, 8.374], [4.294, 3.482, 9.592], [0.268, 1.223, 5.445], [7.595, 7.137, 12.233], [9.171, 1.807, 7.431], [7.974, 6.078, 5.317], [3.596, 0.971, 11.26], [6.774, 4.021, 6.295], [9.333, 6.546, 8.059], [8.928, 9.759, 11.947], [2.059, 8.61, 8.563], [0.608, 9.635, 10.531], [5.366, 3.629, 8.377], [9.493, 7.001, 9.595], [2.837, 3.448, 8.937], [5.552, 7.43, 9.208], [8.251, 4.642, 6.096], [4.297, 4.693, 10.679], [0.024, 6.893, 12.057], [5.695, 3.114, 15.509], [6.03, 10.327, 8.5], [4.247, 4.987, 6.332], [6.422, 0.257, 9.956], [10.263, 1.562, 8.584], [2.072, 9.206, 10.062], [8.074, 7.434, 7.504], [4.642, 2.486, 6.078], [9.298, 1.867, 5.811], [9.106, 3.44, 5.374], [10.447, 1.362, 12.108], [2.879, 0.58, 5.985], [5.054, 0.09, 13.745], [10.196, 6.062, 10.725], [4.71, 0.629, 7.96], [7.489, 8.835, 5.39], [4.58, 10.487, 12.144], [4.408, 0.924, 6.37], [2.54, 8.257, 11.298], [1.179, 2.399, 12.468], [7.22, 0.104, 7.447], [4.943, 4.773, 12.167], [5.75, 8.758, 8.263], [9.016, 5.047, 7.485], [2.831, 7.26, 6.429], [1.592, 3.36, 11.236], [2.987, 0.051, 10.096], [1.318, 0.357, 6.366], [1.547, 7.996, 7.156], [1.437, 3.83, 9.731], [4.458, 6.16, 12.871], [0.937, 5.371, 9.912], [7.268, 7.373, 6.07], [4.265, 6.544, 6.752], [6.544, 4.774, 11.853], [5.257, 3.793, 6.764], [1.049, 0.831, 7.902], [4.387, 2.884, 14.586], [5.643, 7.14, 6.11], [7.098, 10.354, 5.835], [4.475, 2.162, 10.556], [5.13, 7.999, 10.654], [0.276, 7.023, 7.438], [10.007, 0.095, 11.156], [4.76, 3.44, 13.052], [0.243, 3.029, 9.042], [8.124, 0.929, 5.173], [7.453, 5.944, 11.147], [8.907, 2.301, 15.463], [0.464, 1.818, 22.396], [0.465, 7.073, 22.394], [5.717, 2.972, 22.818], [3.448, 10.02, 16.782], [4.029, 0.19, 18.501], [9.218, 8.223, 22.819], [9.215, 9.658, 21.291], [9.154, 3.236, 17.199], [5.763, 9.881, 19.116], [2.209, 8.221, 22.821], [7.464, 7.075, 22.4], [7.464, 0.569, 20.81], [3.964, 0.569, 20.808], [2.214, 4.407, 21.298], [5.715, 8.222, 22.827], [9.215, 5.781, 22.768], [4.215, 1.245, 14.476], [7.53, 4.608, 17.093], [2.35, 7.029, 15.336], [7.674, 5.94, 18.615], [3.759, 5.898, 18.67], [7.436, 0.365, 18.653], [9.289, 6.957, 14.794], [7.468, 3.295, 21.003], [3.964, 5.82, 20.813], [0.468, 5.812, 20.815], [9.498, 6.894, 18.366], [0.466, 3.286, 21.006], [3.964, 7.071, 22.399], [5.712, 0.531, 22.765], [2.213, 9.656, 21.289], [4.31, 4.881, 17.105], [0.464, 8.536, 20.996], [2.217, 5.779, 22.769], [5.716, 4.412, 21.294], [3.109, 3.697, 15.038], [0.404, 0.066, 18.578], [8.872, 5.092, 11.001], [5.714, 9.66, 21.295], [9.218, 4.41, 21.297], [0.475, 5.535, 18.663], [0.542, 9.25, 17.08], [0.211, 4.573, 16.853], [2.426, 8.272, 16.846], [4.183, 7.572, 17.692], [2.212, 2.968, 22.826], [6.61, 0.557, 13.758], [3.965, 3.294, 21.008], [2.503, 1.407, 12.376], [10.331, 1.777, 17.943], [5.731, 3.496, 17.482], [7.454, 2.226, 18.074], [9.213, 0.528, 22.763], [3.965, 8.543, 21.01], [0.464, 0.562, 20.811], [9.216, 4.428, 19.146], [7.681, 10.192, 16.759], [7.463, 5.821, 20.815], [9.121, 9.848, 19.146], [9.177, 7.974, 13.125], [9.215, 2.97, 22.823], [5.713, 5.78, 22.767], [5.77, 4.876, 19.163], [7.465, 1.825, 22.392], [4.19, 8.072, 12.284], [7.464, 8.543, 21.008], [2.213, 0.526, 22.762], [3.963, 1.821, 22.394], [8.128, 0.571, 15.064], [1.858, 6.922, 18.267], [2.23, 4.579, 19.213], [1.426, 4.944, 15.022], [7.146, 7.338, 17.373], [4.664, 1.973, 18.168], [9.199, 9.539, 14.582], [4.837, 9.003, 14.048], [9.052, 8.179, 16.572], [5.447, 6.675, 15.576], [2.237, 9.985, 19.186], [7.287, 1.903, 11.322]]}, "structure_after_r2SCAN": {"cell_angstrom": [10.5, 10.5, 28.0], "elements": "O O O O O O Si O O O O Si O Si O O O O O O Si Si O O O Si O O Si Si O O Si O O O Si Si O O O Si O Si O Si O O O O O Si Si Si O O Si Si O Si O Si O Si O O O Si O O O Si O Hf Hf O O Hf O Hf Hf O O Hf O O Hf O O O O O Hf Hf Hf O O O O O O Hf O Hf O O O Hf O Hf O Hf Hf Hf O O Hf O O O O O O Hf O O O O O O O O Hf O O O Hf Hf O O Hf Hf O O Y O O O O Y Ba O Ba", "tags": "011100101001001010101011100101000010110010110100011001110010010011011101122211221122222221111111222122221222111221111121211112221121122121222111111111111", "positions_angstrom": [[5.513, 0.102, 5.486], [9.57, 0.851, 9.867], [1.127, 3.148, 13.698], [6.767, 6.316, 9.619], [1.048, 9.253, 6.25], [4.401, 6.578, 8.374], [4.298, 3.381, 9.574], [0.268, 1.223, 5.445], [7.53, 7.058, 12.088], [9.171, 1.807, 7.431], [7.974, 6.078, 5.317], [3.8, 0.808, 11.278], [6.774, 4.021, 6.295], [9.333, 6.546, 8.059], [8.921, 9.692, 11.908], [2.059, 8.61, 8.563], [0.706, 9.536, 10.62], [5.366, 3.629, 8.377], [9.555, 6.951, 9.605], [2.837, 3.448, 8.937], [5.565, 7.407, 9.203], [8.251, 4.642, 6.096], [4.305, 4.503, 10.757], [-0.078, 6.794, 12.136], [6.174, 2.727, 15.427], [6.03, 10.327, 8.5], [4.247, 4.987, 6.332], [6.493, 0.217, 9.934], [10.263, 1.562, 8.584], [2.139, 9.032, 10.121], [8.074, 7.434, 7.504], [4.642, 2.486, 6.078], [9.298, 1.867, 5.811], [9.106, 3.44, 5.374], [10.575, 1.167, 12.234], [2.879, 0.58, 5.985], [5.323, -0.255, 13.681], [10.196, 5.989, 10.755], [4.71, 0.629, 7.96], [7.489, 8.835, 5.39], [4.996, 10.585, 12.111], [4.408, 0.924, 6.37], [2.52, 7.915, 11.254], [1.364, 2.162, 12.491], [7.22, 0.104, 7.447], [5.066, 4.458, 12.185], [5.75, 8.758, 8.263], [9.016, 5.047, 7.485], [2.831, 7.26, 6.429], [1.636, 3.066, 11.184], [3.183, -0.233, 10.222], [1.318, 0.357, 6.366], [1.547, 7.996, 7.156], [1.448, 3.748, 9.763], [4.516, 5.749, 12.994], [1.006, 5.285, 10.093], [7.268, 7.373, 6.07], [4.265, 6.544, 6.752], [6.62, 4.609, 11.753], [5.257, 3.793, 6.764], [1.049, 0.831, 7.902], [4.81, 2.479, 14.59], [5.643, 7.14, 6.11], [7.098, 10.354, 5.835], [4.498, 2.028, 10.452], [5.127, 7.829, 10.707], [0.276, 7.023, 7.438], [10.088, 0.003, 11.186], [5.083, 3.07, 13.03], [0.228, 3.048, 9.006], [8.124, 0.929, 5.173], [7.449, 5.837, 11.04], [9.273, 1.987, 15.45], [0.925, 1.37, 22.37], [0.926, 6.625, 22.368], [6.178, 2.524, 22.792], [3.887, 9.599, 16.741], [4.483, -0.237, 18.451], [9.679, 7.775, 22.793], [9.676, 9.21, 21.264], [9.582, 2.838, 17.197], [6.235, 9.497, 19.081], [2.67, 7.773, 22.794], [7.925, 6.627, 22.373], [7.925, 0.121, 20.784], [4.425, 0.121, 20.782], [2.676, 3.96, 21.271], [6.176, 7.775, 22.801], [9.676, 5.333, 22.742], [4.569, 0.87, 14.54], [7.967, 4.255, 17.059], [2.599, 6.688, 15.267], [8.121, 5.519, 18.628], [4.228, 5.493, 18.622], [7.892, 0.003, 18.651], [8.596, 7.014, 14.767], [7.929, 2.847, 20.977], [4.425, 5.372, 20.786], [0.928, 5.364, 20.789], [9.94, 6.436, 18.249], [0.927, 2.838, 20.979], [4.425, 6.623, 22.373], [6.172, 0.083, 22.738], [2.674, 9.208, 21.263], [4.801, 4.515, 17.044], [0.925, 8.088, 20.97], [2.678, 5.331, 22.743], [6.177, 3.964, 21.267], [3.543, 3.234, 15.13], [0.844, -0.368, 18.56], [8.881, 5.011, 10.922], [6.175, 9.212, 21.269], [9.679, 3.962, 21.27], [0.938, 5.114, 18.644], [0.943, 8.816, 17.078], [0.655, 4.145, 16.85], [2.831, 7.868, 16.81], [4.604, 7.16, 17.61], [2.673, 2.52, 22.8], [6.924, -0.033, 13.871], [4.426, 2.846, 20.982], [2.698, 1.199, 12.411], [10.692, 1.314, 17.912], [6.176, 3.093, 17.422], [7.876, 1.868, 18.08], [9.674, 0.08, 22.737], [4.426, 8.095, 20.984], [0.925, 0.114, 20.785], [9.683, 3.994, 19.136], [8.138, 9.846, 16.746], [7.924, 5.374, 20.789], [9.554, 9.409, 19.11], [9.058, 7.915, 13.075], [9.676, 2.523, 22.796], [6.174, 5.333, 22.741], [6.213, 4.415, 19.136], [7.926, 1.377, 22.366], [4.126, 7.599, 12.297], [7.925, 8.095, 20.982], [2.674, 0.078, 22.735], [4.424, 1.373, 22.367], [8.533, 0.247, 15.038], [2.311, 6.497, 18.241], [2.7, 4.153, 19.175], [1.959, 4.528, 15.108], [7.512, 7.022, 17.589], [5.112, 1.543, 18.064], [9.713, 9.344, 14.51], [4.856, 8.688, 13.824], [9.342, 7.882, 16.636], [6.131, 6.344, 15.526], [2.691, 9.554, 19.153], [7.304, 1.7, 11.476]]}, "run_times": ["melt and quench of 2 cells with the learned potential PET-MAD, 64 runs (153 atoms): 1,870 to 5,090 s each on 4 vCPUs (AMD EPYC, Intel Xeon).", "r²SCAN relaxation, 128 runs (153 atoms): 103 to 1,250 s each on 16 vCPUs (AMD EPYC, Intel Xeon).", "HSE06 single point, 4 runs (153 atoms): 381 to 768 s each on 16 vCPUs (AMD EPYC, Intel Xeon)."]}